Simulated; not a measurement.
{"formula": "Ba2DyUO6", "space_group": "I4/m", "property": "band gap", "method": {"name": "HSE06, without phonons or spin–orbit coupling", "program": "our DFT code", "known_error": "We have no test on such magnets, and in our tests on four magnetic dioxides of actinides HSE06 missed the measured gap by 0.3 eV on average."}, "notes": ["Whether the gap is direct is judged in the zone of the magnetic cell, which is twice as large as the crystal's primitive cell and folds its bands.", "Real 4f levels can lie within the gap, and absorb light below it.", "Spin–orbit coupling, which is left out, splits a partly filled f shell, and may change this gap markedly.", "The remaining notes are on the crystal's structure and ground state.", "Dy is calculated as trivalent, with its 4f electrons held in the core, so their moment and levels are left out. Its PAW file is pslibrary's, regenerated with an added f projector that was set by agreement with VASP.", "The ground state's moments on uranium are the spins alone, without the orbital moments that spin–orbit coupling brings. The real moments on uranium, and their order, may be quite different, or they may vanish.", "The ground state's band edges weren't searched for again with spin–orbit coupling, so its gap with that may be too wide. VASP's runs for spin–orbit coupling didn't start from the ground state's filling of the orbitals, and with a U they may have ended in others.", "The ground state's values with spin–orbit coupling are our DFT code's without it, plus the changes that VASP finds in r²SCAN+U, since our DFT code can't add it with our PAW files that hold 4f electrons in the core.", "r²SCAN+U can choose the wrong magnetic order, or give one to a crystal that really has none."], "caution": "The crystal's structure or ground state is in some doubt; see the notes after the results.", "structure": {"cell": {"a": 6.116, "c": 8.814}, "sites": [["Ba", "4d", 0, 0.5, 0.25], ["Dy", "2a", 0, 0, 0], ["U", "2b", 0, 0, 0.5], ["O", "4e", 0, 0, 0.2554], ["O", "8h", 0.2041, 0.3078, 0]], "relaxed_in": "r²SCAN+U (U = 1 eV on uranium)", "starting_structure": "a calculated one from the Alexandria database"}, "values": {"band_gap_eV": 4.01, "gap_type": "direct", "least_direct_gap_eV": 4.01, "band_gap_with_spin_orbit_eV": null, "sizes_of_the_largest_moments_within_atomic_spheres_μB": {"U": 0.88}}, "ground_state": {"method": "r²SCAN+U", "program": "our DFT code", "energy_above_hull_meV_per_atom": 0, "band_gap_eV": 2.81, "band_gap_with_spin_orbit_eV": 2.55, "magnetic_order_without_4f_moments": "antiferromagnetic", "kind_of_order_is_decided_in_this_method": false}, "notes_on_the_results": {"notes": ["HSE06 with spin–orbit coupling isn't set up here for magnets. The change that the coupling makes in VASP's r²SCAN+U would leave a gap of 3.75 eV, but what it does to this partly filled shell there needn't hold in HSE06.", "The remaining notes are on the crystal's structure and ground state.", "The magnetic order is undecided, since the lowest states are too close to rank with confidence.", "The gap depends on the order: in r²SCAN+U and on the same k-points, another state, with a net moment of 1.0 μB per formula unit, has a gap that is 0.07 eV narrower."]}, "run_times": {"this_property": ["Our DFT code, HSE06 single point with band energies, 2 runs (20 atoms, 24 k-points, bands at 4 k-points, spin-polarised): 8.1 to 10 min each on 16 vCPUs (Intel Xeon).", "Our DFT code, PBEsol+U single point, 2 runs (20 atoms, 12 k-points, spin-polarised): 22 to 32 s each on 4 vCPUs (Intel Xeon).", "Our DFT code, PBEsol+U search for the lowest filling of the orbitals (20 atoms, 12 k-points, spin-polarised, light settings): 53 s on 4 vCPUs (Intel Xeon).", "Together these used 5.0 vCPU-hours."]}}